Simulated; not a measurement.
{"formula": "Mg2Cd2Te3Se", "space_group": "C2", "property": "band gap under pressure", "method": {"name": "r²SCAN+rVV10, from cells of slightly less and more volume with the shape and atoms relaxed, at 0 K", "program": "dft", "known_error": "In our tests of r²SCAN on nine mostly stiff crystals without moments, the gap's dE/d ln V was on average 1.0 eV from the measured one and its dE/dP 7 meV per GPa, though a soft crystal's error per GPa can be many times that."}, "notes": ["The slopes leave out spin–orbit coupling, which can change them.", "The remaining notes are on the crystal's structure and ground state.", "The gap in r²SCAN+rVV10 is typically 20 to 30% too narrow, by our tests.", "With spin–orbit coupling a gap in r²SCAN+rVV10 is usually too narrow, so it needn't be nearer the real one than the gap without."], "values": {"gap_slope_with_pressure_meV_per_GPa": 74.4, "gap_slope_with_log_volume_eV": -3.2, "least_direct_gap_slope_with_log_volume_eV": -3.2, "hydrostatic_bulk_modulus_GPa": 43.1}, "structure": {"cell": {"a": 14.217, "b": 6.359, "c": 6.354, "beta": 116.51}, "sites": [["Mg", "4c", 0.1182, 0, 0.3837], ["Cd", "4c", 0.1219, 0.5252, 0.8632], ["Te", "2a", 0, 0.2572, 0], ["Te", "4c", 0.2498, 0.2652, 0.7406], ["Se", "2b", 0, 0.77, 0.5]], "relaxed_in": "r²SCAN+rVV10", "starting_structure": "a calculated one from the Open Quantum Materials Database"}, "ground_state": {"method": "r²SCAN+rVV10", "program": "dft", "energy_above_hull_meV_per_atom": 42, "band_gap_eV": 1.96, "band_gap_with_spin_orbit_eV": 1.76, "magnetic_order": "none"}, "notes_on_the_results": {"notes": ["With 2% less and more volume (steps of 0.02 in ln V), and the shape and atoms relaxed, the pressure changes by +0.90 and −0.82 GPa, which is a bulk modulus of 43.1 GPa. Each 1% of volume changes a by 0.32%, b by 0.33% and c by 0.34%, and the angles too.", "The r²SCAN+rVV10 gap changes by +64 meV when squeezed and by −64 meV when stretched, so dE/d ln V is −3.20 eV and dE/dP is 74.4 meV per GPa.", "The gap stays direct, so the least direct gap has nearly the same slope."]}, "run_times": {"this_property": ["r²SCAN+rVV10 relaxation in a fixed cell, 7 runs (8 atoms, 147 k-points): from 13 s (1 step) to 73 s (3 steps) on 16 vCPUs, summing to 3.1 min.", "r²SCAN+rVV10 single point with band energies, 3 runs (8 atoms, bands at 58 k-points): from 23 s (36 k-points) to 25 s (32 k-points) on 4 vCPUs (AMD EPYC), summing to 72 s.", "Together these used 55 vCPU-minutes."]}}